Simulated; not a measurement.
{"material": "amorphous Bi₃₉Al₂₁W₁₀Te₃₀ oxide", "nominal_atomic_percent": {"Al": 7.5, "Bi": 13.93, "O": 64.29, "Te": 10.71, "W": 3.57}, "how_its_cells_were_made": "The learned potential PET-MAD-S 1.6 cooled 6 melts of about 101 atoms (starting temperature 3600 to 4000 K) at 80 to 88 K/ps, with its pressure corrected to DFT's, to 45% of their starting temperature, and then to 300 K in a few ps. VASP, in r²SCAN+rVV10 without spin, then relaxed each glass's atoms and volume at 0 K. Springs kept the hot anions from pairing. So fast a quench leaves more disorder than a real glass has, and the composition may really crystallise or unmix.", "cells": 5, "density": {"method": "The volume that VASP's r²SCAN+rVV10 gave after the learned potential's quench.", "known_error": "It was 4% from the measured density (root mean square) in 45 oxide glasses and dense films.", "g_per_cm3": 6.54}, "thermal_conductivity": {"method": "Calculated by the harmonic theory of Allen and Feldman, in r²SCAN+rVV10 without spin, by our plane-wave PAW DFT code. That relaxed each cell's atoms again at its volume, to 0.003 eV/Å, and found its force constants by perturbation theory, at 500 eV and Γ. They were interpolated to 4×4×4 wavevectors, with the long-ranged forces of the Born charges. A mode's diffusivity sums its couplings to the others by the heat flux, and we gave that sum's delta function a Gaussian's standard deviation of 0.93 to 1 meV, which is four spacings of the lower half of the modes. The modes have Bose–Einstein statistics, and the structure is frozen at every temperature. Anharmonicity, the long free paths of sound waves, any electrons' heat and a film's interfaces are left out.", "known_error": "It usually reads low, and it failed its check on films. For about 55 bulk oxide glasses at room temperature, it gave a median 0.8 of the measured value, and 0.65 to 1.1 for eight in ten. About a quarter of those were measured as diffusivities, which we multiplied by our own heat capacities. For 19 oxide and nitride films the median was 0.8 too, but that range was 0.5 to 1.6, and it predicted the changes between one laboratory's films no better than assuming none. In–Zn and In–Ga–Zn oxides read 0.45 to 0.75, and no oxide of Hf or Zr could be checked. Other temperatures are nearly unchecked, and the cold values can be much lower still, as Si₃N₄'s was at 100 K.", "numerical_tests": "In tests on three to fourteen oxide cells each, other k-points, a higher cutoff or HSE06 moved the value at 300 K by under 2%. Twice the atoms moved Al₂O₃'s by 2%, and SiO₂'s by −1 ± 8%. VASP's force constants, with our own sum, agreed within 3% in two cells.", "cautions": ["Some of these results are doubtful; see the notes after them."], "at_300_k_w_per_m_k": 0.47, "its_standard_error_over_the_cells": 0.02, "by_cell_at_300_k_w_per_m_k": {"1": 0.452, "2": 0.441, "3": 0.531, "4": 0.467, "5": 0.458}, "thermal_diffusivity_at_300_k_mm2_per_s": 0.23, "by_temperature_w_per_m_k": {"100 K": 0.269, "150 K": 0.348, "200 K": 0.402, "250 K": 0.442, "300 K": 0.47, "400 K": 0.506, "500 K": 0.526, "600 K": 0.539}, "notes_on_the_results": {"cautions": ["In cell 3, some interpolated modes away from Γ are imaginary, and are left out.", "In cell 3, halving or doubling the Gaussian changes the value at 100 K by 13%."]}}, "minimum_thermal_conductivity": {"method": "Cahill and Pohl's formula, for comparison, with the speeds of sound from Voigt's averages of VASP's r²SCAN+rVV10 elastic constants. For those a learned potential proposed how the ions follow a strain.", "known_error": "For about 75 oxides and nitrides, the value at 300 K was a median 1.0 times the measured one, and 0.7 to 1.6 for eight in ten. Such cells' Young's moduli average about a fifth under the measured ones, so the speeds are probably a tenth low.", "longitudinal_and_transverse_speeds_km_per_s": [3.2, 1.81], "at_300_k_w_per_m_k": 0.58, "at_high_temperature_w_per_m_k": 0.61}, "thermodynamics": {"method": "Our harmonic sums over the same r²SCAN+rVV10 modes of our DFT code, at constant volume.", "known_error": "They weren't checked against measurements. They leave out anharmonicity, expansion, the glass transition and the configurational entropy.", "heat_capacity_j_per_g_k": {"100 K": 0.156, "150 K": 0.212, "200 K": 0.255, "250 K": 0.287, "300 K": 0.312, "400 K": 0.344, "500 K": 0.362, "600 K": 0.374}, "vibrational_entropy_at_300_k_j_per_k_and_mole_of_atoms": 24.0, "zero_point_energy_mev_per_atom": 64.3}, "vibrations": {"method": "Our sums over the same harmonic r²SCAN+rVV10 modes and Allen–Feldman diffusivities of our DFT code, with the cells pooled. A participation ratio is 1 where all atoms share a mode's energy equally.", "known_error": "They weren't checked against measurements. In four cells of various glasses, VASP's wavenumbers agreed within about 5 cm⁻¹ (root mean square). So small a cell describes the lowest band poorly, and overstates a localised mode's participation ratio.", "columns": ["per cent of the modes", "their mean diffusivity in mm²/s", "per cent of the conductivity at 300 K", "their mean participation ratio at Γ", "per cent of the infrared intensity at Γ, by the Born charges of every cell"], "by_wavenumber_per_cm": {"0 to 100": [17.9, 0.321, 32.3, 0.23, 2.3], "100 to 200": [18.7, 0.215, 21.8, 0.34, 7.9], "200 to 300": [14.2, 0.229, 16.2, 0.34, 12.4], "300 to 400": [14.0, 0.227, 14.4, 0.3, 13.3], "400 to 500": [9.0, 0.163, 5.8, 0.19, 10.2], "500 to 600": [6.8, 0.146, 3.2, 0.14, 12.7], "600 to 700": [6.4, 0.163, 2.7, 0.12, 16.7], "700 to 800": [6.6, 0.163, 2.3, 0.12, 13.1], "800 to 900": [4.7, 0.152, 1.2, 0.09, 9.7], "900 to 1000": [1.5, 0.022, 0.0, 0.04, 1.7], "1000 to 1100": [0.1, 0.002, 0.0, 0.02, 0.0]}}, "dielectric_response": {"method": "Perturbation theory in r²SCAN+rVV10 by our DFT code, on a shifted 2×2×2 mesh, with the ions' part from the harmonic modes at Γ. One soft mode can dominate that part in a cell, so these are medians over every cell.", "known_error": "These weren't themselves checked against measurements. In 356 oxide cells both constants were a median 2% above those of a method in VASP, whose static constant erred by about 25% against measured oxides. That one was 1.6 to 1.8 times too high for five of nine films with much La or Zr, and only 0.4 to 0.6 of the four highest measured constants, those of Nb₂O₅, SrTa₂O₆, LaLuO₃ and a bismuth borate.", "electronic_dielectric_constant": 4.25, "static_dielectric_constant": 19.4, "mean_born_charges_e": {"Al": 3.02, "Bi": 4.15, "O": -2.16, "Te": 3.88, "W": 4.88}}, "notes_on_the_results": {"remarks": ["One melt gave no relaxation. The relaxation stalled."]}, "run_times": ["r²SCAN+rVV10 relaxation, perturbation theory with a field and Allen–Feldman sums in our DFT code, 5 runs (96 to 104 atoms): 591 to 770 s each on 16 vCPUs (AMD EPYC)."]}